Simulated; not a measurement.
{"formula": "NbVTe4", "space_group": "P2/m", "property": "band gap", "method": {"name": "HSE06, without phonons or spin–orbit coupling", "program": "dft", "known_error": "In our tests HSE06 left no gap in two magnets that are measured to have one of about 1 eV or more."}, "notes": ["The calculation keeps the crystal's symmetry, so it could miss a gap that needs orbitals or charges to order, or atoms to pair.", "The remaining notes are on the crystal's structure and ground state.", "r²SCAN+rVV10 can give a metal moments that are too large, or that the real one lacks, and can choose the wrong order."], "caution": "The crystal's structure or ground state is in some doubt; see the notes after the results.", "values": {"band_gap_eV": 0.0}, "structure": {"cell": {"a": 6.394, "b": 7.294, "c": 8.26, "beta": 121.65}, "sites": [["Nb", "1a", 0, 0, 0], ["Nb", "1b", 0, 0.5, 0], ["V", "2j", 0.5, 0.2706, 0], ["Te", "2m", 0.4934, 0, 0.7599], ["Te", "2n", 0.4911, 0.5, 0.7408], ["Te", "4o", 0.0025, 0.251, 0.7452]], "relaxed_in": "r²SCAN+rVV10", "starting_structure": "a calculated one from the Alexandria database"}, "ground_state": {"method": "r²SCAN+rVV10", "program": "dft", "energy_above_hull_meV_per_atom": 62, "band_gap_eV": 0.0, "band_gap_with_spin_orbit_eV": 0.0, "magnetic_order": "antiferromagnetic", "kind_of_order_is_decided_in_this_method": false}, "notes_on_the_results": {"notes": ["The remaining notes are on the crystal's structure and ground state.", "The crystal's relaxation began in space group P2/m with 6 atoms in the primitive cell, and didn't keep that symmetry.", "The magnetic order is undecided, since the lowest states are too close to rank with confidence.", "The pattern of the opposed spins is in doubt, since the order that was lowest in rougher runs seems to lack a change of structure by which the ground state gained.", "Against the structure on which the magnetic orders were first compared, the lowest one's relaxation shifts atoms by up to 0.15 Å."]}, "run_times": {"this_property": ["HSE06 single point with band energies, 2 runs (24 atoms, 24 k-points, bands at 4 k-points, spin-polarised): 2.6 to 4.6 min each on 32 vCPUs (AMD EPYC).", "PBEsol+U single point, 6 runs (24 atoms, 5 k-points, spin-polarised): 20 to 42 s each on 4 vCPUs (AMD EPYC), summing to 2.9 min.", "PBEsol+U search for the lowest filling of the orbitals (24 atoms, 5 k-points, spin-polarised, light settings): 11 min on 4 vCPUs (AMD EPYC).", "Together these used 4.8 vCPU-hours."]}}